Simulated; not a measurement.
{"formula": "Ba2NiIr3O12", "space_group": "C2/m", "property": "electric field gradients and quadrupole couplings", "method": {"name": "r²SCAN+U (U = 2.4 eV on Ni)", "program": "our DFT code", "known_error": "These runs use our DFT code's usual PAW data, as the ground state did."}, "notes": ["The gradients are for atoms at rest. Vzz is the tensor's principal value of largest size. A coupling is the size of eQVzz/h, for the isotope's tabulated quadrupole moment Q (Stone, IAEA, INDC(NDS)-0833, 2021). A site's number counts its element's sites in the structure's order.", "Spin–orbit coupling is left out, which can move the gradients at and beside Ir. In our tests it moved some heavy elements' by next to nothing, and Bi's in Bi₂Se₃ by over half.", "The gradients are those of the magnetic state, whose order, uneven filling of the orbitals or slight distortion can give a site a gradient or an asymmetry that the structure's symmetry forbids. Where it makes a site's atoms differ, the largest is given. An NQR line leaves out the hyperfine field of that order, which would split it.", "The gradient at Ir depends on how its open d shell is filled, which spin–orbit coupling, left out here, can change. In our tests on four salts of Fe with nearly degenerate d orbitals, the splittings were mostly 1.6 to 3 times too large.", "The remaining notes are on the crystal's structure and ground state.", "The magnetic orders were compared without spin–orbit coupling, which is strong on Ir, and can change which is lowest.", "r²SCAN+U can choose the wrong magnetic order, or give one to a crystal that really has none."], "caution": "Some of these results are doubtful; see the notes after them.", "values": {"sites": {"Ba": {"Vzz_1e21_V_per_m2": 1.33, "asymmetry": 0.71, "isotope": "137Ba", "quadrupole_coupling_size_MHz": 7.6, "highest_NQR_line_MHz": 4.1}, "Ni": {"Vzz_1e21_V_per_m2": -1.05, "asymmetry": 0.47, "isotope": "61Ni", "quadrupole_coupling_size_MHz": 4.12, "highest_NQR_line_MHz": 2.14}, "Ir1": {"Vzz_1e21_V_per_m2": -26.1, "asymmetry": 0.49, "Vzz_axis": "at 37° to its shortest bond (to O)", "isotope": "191Ir", "quadrupole_coupling_size_MHz": 516, "highest_NQR_line_MHz": 268}, "Ir2": {"Vzz_1e21_V_per_m2": -23.0, "asymmetry": 0.55, "Vzz_axis": "at 51° to its shortest bond (to O)", "isotope": "191Ir", "quadrupole_coupling_size_MHz": 453, "highest_NQR_line_MHz": 238}, "O1": {"Vzz_1e21_V_per_m2": 8.14, "asymmetry": 0.25, "isotope": "17O", "quadrupole_coupling_size_MHz": 5.04, "highest_NQR_line_MHz": 1.49}, "O2": {"Vzz_1e21_V_per_m2": 8.36, "asymmetry": 0.1, "isotope": "17O", "quadrupole_coupling_size_MHz": 5.17, "highest_NQR_line_MHz": 1.55}, "O3": {"Vzz_1e21_V_per_m2": 7.02, "asymmetry": 0.18, "isotope": "17O", "quadrupole_coupling_size_MHz": 4.35, "highest_NQR_line_MHz": 1.3}, "O4": {"Vzz_1e21_V_per_m2": 8.51, "asymmetry": 0.09, "isotope": "17O", "quadrupole_coupling_size_MHz": 5.27, "highest_NQR_line_MHz": 1.58}}}, "structure": {"cell": {"a": 11.769, "b": 7.047, "c": 6.875, "beta": 123.25}, "sites": [["Ba", "4i", 0.3581, 0, 0.6222], ["Ni", "2a", 0, 0, 0], ["Ir", "2c", 0, 0, 0.5], ["Ir", "4e", 0.25, 0.25, 0], ["O", "4i", 0.0754, 0, 0.3165], ["O", "4i", 0.3335, 0, 0.0926], ["O", "8j", 0.1213, 0.1987, 0.0729], ["O", "8j", 0.1335, 0.1982, 0.6659]], "relaxed_in": "r²SCAN+U (U = 2.4 eV on Ni)", "starting_structure": "a calculated one from the Alexandria database"}, "ground_state": {"method": "r²SCAN+U", "program": "our DFT code", "energy_above_hull_meV_per_atom": 81, "magnetic_order": "ferrimagnetic", "kind_of_order_is_decided_in_this_method": false}, "notes_on_the_results": {"notes": ["By Löwdin's projections in our DFT code, Ir1's d orbitals hold 6.69 electrons, and dxy + dx²−y² − (dxz + dyz)/2 − dz² is −0.36, with z along the axis of Vzz; Ir2's d orbitals hold 6.69 electrons, and dxy + dx²−y² − (dxz + dyz)/2 − dz² is −0.39, with z along the axis of Vzz. These counts move charge from anions to cations, so they compare only between sites with like neighbours, and to about 0.03 electron. A positive imbalance makes Vzz more positive, but uneven p orbitals, which aren't counted, often outweigh it.", "The gradient at Ir1 and Ir2 is less sure than the known error says.", "The gradient at Ni is less sure than the known error says. In our repeats of gradients over 0.3 × 10²¹ V/m² that passed our other checks, our DFT code's and VASP's sizes differed by over a quarter at 17 of 48 sites of Ni, against 4% of the sites of most other elements.", "At Ba, Ni, O1, O2, O3 and O4, a coarser mesh of k-points may change the gradient by up to a quarter, or by 0.04 × 10²¹ V/m² where it is small.", "The remaining notes are on the crystal's structure and ground state.", "The crystal's relaxation began in space group R-3m with 18 atoms in the primitive cell, and didn't keep that symmetry.", "The electrons with a U may settle in several states, and this is the lowest that a search found in this cell.", "The crystal comes out as a metal with its U, which suits insulators: a U favours moments, and an order of charges or orbitals that would open a gap can be missed."]}, "run_times": {"this_property": ["Our DFT code, r²SCAN+U single point with electric field gradients (18 atoms, 810 k-points, spin-polarised): 3.6 min on 16 vCPUs (Intel Xeon).", "Our DFT code, r²SCAN+U single point with electric field gradients on a coarser k-mesh as a check (18 atoms, 7×7×7 k-mesh, spin-polarised): 1.9 min on 16 vCPUs (Intel Xeon).", "Our DFT code, r²SCAN+U single point (18 atoms, 7×7×7 k-mesh, spin-polarised): 51 s on 16 vCPUs (AMD EPYC).", "Together these used 1.7 vCPU-hours."]}}